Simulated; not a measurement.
{"formula": "Cu3Sn", "space_group": "Cmcm", "property": "relaxed structure and ground state", "method": {"name": "r²SCAN", "program": "dft", "spin_orbit_shift_from": {"band gap": "r²SCAN+SOC", "formation energy": "r²SCAN+SOC"}, "in_general": "The crystal is relaxed with density functional theory in a plane-wave PAW code, using r²SCAN, a meta-GGA functional, with spin. DFT starts from a learned potential's guess (PET-MAD or PET-OMat) where that lies near the starting structure, and from the starting structure too where the guess goes far. A few collinear magnetic orders are tried wherever a moment survives, and the relaxation keeps the starting symmetry unless such an order lowers it. All this is at 0 K, for perfectly ordered crystals, without zero-point energy, spin–orbit coupling, a Hubbard U or long-range dispersion forces.", "caveats": ["Grey tin, the reference for Sn, really lies about 0.02 eV per atom below white tin, the metal (Mehl et al., arXiv:2010.07168), and r²SCAN makes that 0.13. So a metal's formation energy can be about 0.1 eV too high for each Sn atom, as our fit to measured intermetallics also finds, with a wide scatter. That changes its energy above competing phases only as far as elemental Sn is one of those competing phases."]}, "notes": ["Grey tin, the reference for Sn, really lies about 0.02 eV per atom below white tin, the metal (Mehl et al., arXiv:2010.07168), and r²SCAN makes that 0.13. So a metal's formation energy can be about 0.1 eV too high for each Sn atom, as our fit to measured intermetallics also finds, with a wide scatter. That changes its energy above competing phases only as far as elemental Sn is one of those competing phases."], "values": {"volume_Å3_per_atom": 14.03, "density_g_per_cm3": 9.15, "formation_energy_eV_per_atom": 0.031, "cohesive_energy_eV_per_atom": 3.71, "band_gap_eV": 0.0, "formation_energy_with_spin_orbit_eV_per_atom": 0.033, "band_gap_with_spin_orbit_eV": 0.0, "magnetic_order": "none"}, "structure": {"cell": {"a": 5.482, "b": 47.904, "c": 4.274}, "sites": [["Cu", "4c", 0, 0.0302, 0.25], ["Cu", "4c", 0, 0.1293, 0.25], ["Cu", "4c", 0, 0.2296, 0.25], ["Cu", "4c", 0, 0.3298, 0.25], ["Cu", "4c", 0, 0.4305, 0.25], ["Cu", "8g", 0.2368, 0.9844, 0.25], ["Cu", "8g", 0.244, 0.5843, 0.25], ["Cu", "8g", 0.2459, 0.6845, 0.25], ["Cu", "8g", 0.2465, 0.7845, 0.25], ["Cu", "8g", 0.2484, 0.8845, 0.25], ["Sn", "4c", 0, 0.534, 0.25], ["Sn", "4c", 0, 0.6344, 0.25], ["Sn", "4c", 0, 0.7344, 0.25], ["Sn", "4c", 0, 0.8343, 0.25], ["Sn", "4c", 0, 0.9336, 0.25]], "relaxed_in": "r²SCAN", "starting_structure": "a measured one from the Crystallography Open Database", "before_relaxation": {"space_group": "Cmcm", "cell": {"a": 5.52, "b": 47.79, "c": 4.333}, "sites": [["Cu", "4c", 0, 0.0309, 0.25], ["Cu", "4c", 0, 0.1304, 0.25], ["Cu", "4c", 0, 0.2308, 0.25], ["Cu", "4c", 0, 0.3308, 0.25], ["Cu", "4c", 0, 0.4314, 0.25], ["Cu", "8g", 0.2385, 0.984, 0.25], ["Cu", "8g", 0.2466, 0.5841, 0.25], ["Cu", "8g", 0.2474, 0.6843, 0.25], ["Cu", "8g", 0.248, 0.784, 0.25], ["Cu", "8g", 0.2489, 0.8838, 0.25], ["Sn", "4c", 0, 0.5338, 0.25], ["Sn", "4c", 0, 0.6338, 0.25], ["Sn", "4c", 0, 0.7339, 0.25], ["Sn", "4c", 0, 0.8337, 0.25], ["Sn", "4c", 0, 0.9332, 0.25]]}}, "measured": ["Measured at 293 K: a = 5.520 Å, b = 47.790 Å and c = 4.333 Å (Müller and Lidin, Acta Crystallographica B, 2014; COD 2310774). The relaxed volume is 1.8% smaller. In the measured cell, the relaxed fractional coordinates put every atom within 0.06 Å of its measured place."], "notes_on_the_results": {"notes": ["Relaxed Cu₃Sn: space group Cmcm, 40 atoms in the primitive cell, 14.03 Å³ per atom, 9.15 g/cm³", "Neighbours: Cu1, Cu3 and Cu4 have 8 Cu (6 at 2.55 to 2.62 and 2 at 2.95 to 2.98 Å) and 4 Sn at 2.74 to 2.75 Å [anticuboctahedron]. Cu2 and Cu5 have 8 Cu (6 at 2.57 to 2.62 and 2 at 2.96 to 2.99 Å) and 4 Sn at 2.73 to 2.76 Å [anticuboctahedron]. Cu6, Cu7, Cu8, Cu9 and Cu10 have 8 Cu at 2.55 to 2.99 Å and 4 Sn at 2.70 to 2.78 Å [anticuboctahedron]. Sn1, Sn2, Sn3, Sn4 and Sn5 have 12 Cu at 2.70 to 2.78 Å [anticuboctahedron]. The shortest Sn–Sn distance is 3.78 Å.", "Formation energy: 0.031 eV per atom, from fcc Cu (space group Fm-3m) and grey Sn (space group Fd-3m).", "Magnetism: no moments. No lower state came from starting with parallel spins.", "Band gap (r²SCAN): none, so it is a metal. The density of states at the Fermi level, averaged over about 0.1 eV, is 0.26 per eV per atom.", "In r²SCAN it is a metal with spin–orbit coupling and without it. The coupling hardly changes the density of states at the Fermi level.", "In r²SCAN the coupling raises the formation energy by 0.002 eV per atom, to 0.033."]}, "run_times": {"this_calculation": ["The learned potential PET-MAD, first guess at the structure, which DFT may not use (40 atoms): 15 s on 4 vCPUs (Intel Xeon).", "r²SCAN single point, 5 runs (40 atoms): from 14 s (56 k-points, light settings) to 61 s (30 k-points, spin-polarised) on 16 vCPUs, summing to 2.7 min.", "r²SCAN relaxation, 2 runs (40 atoms, 4 steps): 34 s (70 k-points) and 60 s (196 k-points) on 16 vCPUs (AMD EPYC).", "r²SCAN single point with band energies (40 atoms, 84 k-points, bands at 95 k-points): 66 s on 16 vCPUs (AMD EPYC).", "r²SCAN single point with density of states (40 atoms, 49 k-points, 392-point k-mesh for the density of states): 45 s on 16 vCPUs (AMD EPYC).", "r²SCAN+SOC single point with density of states (40 atoms, 49 k-points, 392-point k-mesh for the density of states): 3.3 min on 16 vCPUs (AMD EPYC).", "Together these used 2.5 vCPU-hours."]}}